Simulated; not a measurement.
{"formula": "K3VO3S", "space_group": "P2_1/m", "property": "point defect", "of": {"defect": "interstitial O"}, "method": {"name": "HSE06 supercell at one k-point, with the atoms held where r²SCAN left them after a search in PBEsol, and corrected for its size", "program": "VASP 6.6.1, with our DFT code for the band gap and the permittivities, and pydefect 0.10.1 for the correction"}, "notes": ["Charges from +2 to −2 were calculated, in a supercell of 64 atoms whose images lie 11.3 Å apart. There, at one mean-value k-point, away from Γ, VASP relaxed 16 defect structures with PBEsol, and then, with r²SCAN, the best at each charge that the defect held. A relaxation stops, often at its first step in the second functional, once it is predicted to gain under 4 meV more in the first or 8 meV in the second, and that gain is counted. One that runs out of steps may have up to 50 meV left. The size correction (after Kumagai and Oba) uses a static permittivity of 5.9 to 7.6 by axis.", "Each charge's spin was chosen at a k-point that splits degenerate levels, and in PBEsol unless another came close there, so a higher one may be the true one. Only its likeliest places were calculated, so a lower one may have been missed. Only the nearest neighbours are listed, so longer bonds may be left out.", "The remaining notes are on the crystal's structure and ground state.", "In a chromate or an alkali metal's vanadate, the gap in r²SCAN can be too wide, as four were by 15 to 23% in our tests."], "caution": "Some of these results are doubtful; see the notes after them.", "structure": {"cell": {"a": 6.595, "b": 5.872, "c": 8.77, "beta": 103.12}, "sites": [["K", "2e", 0.1865, 0.25, 0.0313], ["K", "2e", 0.2551, 0.25, 0.4996], ["K", "2e", 0.7194, 0.25, 0.223], ["V", "2e", 0.8019, 0.25, 0.709], ["O", "2e", 0.6891, 0.25, 0.5157], ["O", "4f", 0.0485, 0.5161, 0.2425], ["S", "2e", 0.5556, 0.25, 0.8475]], "relaxed_in": "r²SCAN", "starting_structure": "a calculated one from the Materials Project"}, "values": {"host_band_gap_eV": 4.34, "stable_charges": [1, 0, -2], "further_charges_may_be_stable": true, "transition_levels": [{"charges": "+1/0", "above_valence_band_eV": 0.71, "below_conduction_band_eV": 3.62}, {"charges": "0/-2", "above_valence_band_eV": 3.24, "below_conduction_band_eV": 1.09}]}, "ground_state": {"method": "r²SCAN", "program": "our DFT code", "energy_above_hull_meV_per_atom": 0, "magnetic_order": "none"}, "notes_on_the_results": {"notes": ["VASP then ran HSE06 on four of the defect's structures and on the perfect cell, with the atoms held. Those are the states that were stable in r²SCAN or might become so, and the hybrid hasn't tested any other charge. The valence-band top is the perfect cell's highest level, moved by r²SCAN's step from its k-point to the true top, and the gap of 4.3 eV is HSE06's by our DFT code.", "As the Fermi level rises through the gap, the defect's charge goes from +1 to 0, then −2. (+1/0) lies 0.71 eV above the valence-band top and 3.62 eV below the conduction-band bottom. (0/−2) lies 3.24 eV above the valence-band top and 1.09 eV below the conduction-band bottom. It takes more than one electron at once, but there the charge −1 lies 0.05 eV higher, so near that a negative U isn't shown.", "Counting from the valence-band top, the study from r²SCAN's energies, in the same gap, has (+1/0) at 0.65 eV; (0/−1) at 3.06 eV; (−1/−2) at 3.17 eV.", "At a charge of −2, it has 1 V at 1.71 Å and 1 K at 2.46 Å. At a charge of 0, it has 1 S at 1.70 Å and 1 V at 2.02 Å. At a charge of +1, with one unpaired electron and 81% of the atoms' spin on one S and one O, it has 1 S at 1.64 Å and 1 V at 1.92 Å, and one S atom has moved 0.9 Å away from it.", "At a charge of +1, HSE06 leaves a force of 1.0 eV/Å, net of any in the perfect cell, on an atom, so that state might gain up to some tenths of an eV by relaxing.", "In the study in r²SCAN, the last hole at a charge of +1 is bound hardly more deeply, if at all, than one that traps itself in the perfect crystal, which gains 0.51 eV with its self-interaction avoided. So it may belong or pass to the host, and that charge may not be stable. In such a compound of V, HSE06's gap may be too wide as well as too narrow, and the levels' depths err with it."], "on_the_method": {"known_error": "This sort of defect wasn't checked systematically, but donors' levels deeper than 0.1 eV were 0.3 eV from measured ones on average, and anion vacancies' 0.5 eV."}}, "run_times": {"this_property": ["Our DFT code, r²SCAN single point (16 atoms, 36 k-points): 10 s on 4 vCPUs (Intel Xeon).", "Our DFT code, HSE06 single point with band energies (16 atoms, 18 k-points, bands at 3 k-points): 74 s on 16 vCPUs (AMD EPYC).", "Our DFT code, r²SCAN single point with band energies (16 atoms, 75 k-points, bands at 4 k-points): 15 s on 4 vCPUs (Intel Xeon).", "Our DFT code, r²SCAN DFPT Γ-point phonons, permittivity and Born charges with their ground state (16 atoms, 36 k-points, further k-points of its own for the field's response): 24 s on 16 vCPUs (AMD EPYC).", "pydefect, finite-size charge corrections, 19 runs: 2 to 3 s each on 4 vCPUs, summing to 40 s.", "Its runs, timed or not, include those on the perfect crystal, and the semilocal search for the defect's structures."]}}